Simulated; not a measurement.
{"material": "amorphous SiO₂/largely crystalline HfO₂ with an oxide layer of 75% Ti and 25% Ce", "family": "dipole layers between amorphous silica and largely crystalline hafnia", "design": {"dopant": "Ti", "codopant": "Ce", "share": 25}, "added_cations_1e14_per_cm2": {"Ce": 1.81, "Ti": 5.44}, "method": "Learned potentials made this structure. NEP89 quenched the two films, and PET-MAD relaxed them, and then, with every mass set to 25 u, melted the middle of the stack at 5000 K, held it at 3200 K for 4.5 ps, cooled it to 1400 K in 9 ps and then to 100 K, and relaxed it. r²SCAN at 500 eV (PAW, Γ point, dipole correction) then relaxed it for up to 12 steps, towards 0.12 eV/Å. Atoms tagged 0 stayed where the potentials put them, and those tagged 2 moved as one body. The undoped stacks' and crystalline oxides' values were calculated beforehand in the DFT code, with the same PAW files. A threshold shift is the vacuum step of a blank, which is the same stack with a layer of HfO₂, less this stack's.", "check_against_measurements": "This method missed its check: for six elements, differences between mean shifts were 0.32 V off, where 0.25 was allowed and predicting no change gives 0.44. That supports a large change's direction, and not its size. The other quantities are unchecked. No measured shift was compared for Ce. Measured with Ti alone, in other stacks: about +0.25 V for 1 nm of its oxide (Maeng et al., Applied Physics Letters 96, 082905, 2010).", "limits": "There is no silicon channel, gate metal or fixed charge, and the layer was put at the interface by hand. The potentials have no explicit long-range electrostatics. PET-MAD's energies favour large dipoles more than r²SCAN's do, so it probably exaggerates differences between layers. The slab's free faces can set its gap. The melt's height is fixed by an assumed volume for each oxide, which the added thickness mostly repeats.", "note": "This is one small glass. Its step scatters from glass to glass by 0.6 to 1.2 V, depending on the layer, so only the mean of many is a prediction. A state's shares are as the DFT code divides it among the atoms, and another division would give other shares.", "zero_of_the_shifts": "The blank only adds HfO₂ to HfO₂, which should shift nothing, yet its vacuum step lies 0.26 ± 0.05 V from that of the stack with no layer, for an unknown cause. So the zero of these shifts is unsure by about that much, and those from the blank were mostly more negative than the measured ones.", "threshold_shift_of_all_cells_V": {"mean": -0.278, "standard_error": 0.061, "cells": 122, "mean_from_the_stack_with_no_layer": -0.015}, "r2SCAN": {"vacuum_step_hafnia_less_silica_eV": -0.943, "slab_gap_eV": 0.883, "highest_filled_state_shares": {"O": 0.95, "Si": 0.0, "Hf": 0.05, "Ti": 0.0, "Ce": 0.0}, "lowest_empty_state_shares": {"O": 0.04, "Si": 0.0, "Hf": 0.0, "Ti": 0.0, "Ce": 0.95}, "threshold_shift_V": 0.176, "largest_force_left_eV_per_angstrom": 0.111, "dopants": {"Ce": {"effective_coordination_number": 5.5, "oxygen_bond_angstrom": 2.233, "share_of_its_oxygens_on_Si": 0.9, "share_of_its_oxygens_on_Hf": 0.2}, "Ti": {"effective_coordination_number": 4.22, "oxygen_bond_angstrom": 1.861, "share_of_its_oxygens_on_Si": 0.48, "share_of_its_oxygens_on_Hf": 0.52}}, "Si_O_Si_bridges": 37, "oxygens_on_one_Si": 22, "O_O_bonds": 0}, "structure_from_the_learned_potentials": {"cell_angstrom": [10.5, 10.5, 29.0], "elements": "O Si Si O O Si Si O O Si O O O O O O Si Si O O O O O Si O O O O O Si O O Si Si Si O O O O O Si O Si O O Si O Si O O O O O O Si Si Si O Si O Si O O O O O Si Si Si O O O O O Hf O O O O O Hf O Hf O Hf O O O O Hf O O O O O Hf O Hf Hf O Hf O O Hf Hf O O O O Hf O O Hf O O Hf Hf O Hf Hf O Hf Hf O O O Hf O O O O Hf O Hf O O Hf Hf O O O O O O O O O O Ti Ti Ti O O O Ti O Ce O O O O Ti O Ti O O O Ce", "tags": "100010010110110111110011000011111010011100101100100110011100101100100111222212212121221211222221122221211212112212211212111111212112211222111111111111111111111111111111", "positions_angstrom": [[2.986, 1.233, 10.018], [0.858, 0.258, 6.503], [0.683, 7.931, 6.155], [0.767, 7.976, 7.785], [2.147, 5.519, 15.23], [5.648, 7.048, 6.409], [1.409, 3.101, 6.568], [6.775, 5.695, 11.161], [6.904, 7.275, 5.357], [2.954, 10.284, 10.802], [9.538, 6.039, 11.287], [8.52, 2.298, 8.03], [4.655, 1.597, 12.826], [4.768, 5.179, 12.849], [2.857, 6.079, 7.874], [3.068, 7.654, 13.902], [0.59, 5.755, 11.52], [5.286, 0.148, 12.408], [1.518, 6.079, 10.218], [2.178, 9.135, 9.941], [10.346, 3.455, 6.31], [1.143, 9.414, 5.621], [10.405, 0.744, 15.101], [5.937, 9.614, 16.353], [4.306, 6.373, 5.753], [8.108, 4.556, 6.809], [7.948, 8.412, 7.442], [8.141, 2.042, 5.557], [6.702, 8.282, 15.724], [7.86, 2.751, 9.471], [5.336, 3.513, 14.688], [2.962, 3.948, 9.894], [5.498, 5.119, 14.317], [8.178, 8.204, 5.821], [5.25, 6.144, 11.578], [1.36, 10.481, 8.025], [1.685, 6.778, 5.627], [4.547, 10.098, 11.08], [6.564, 9.364, 9.442], [0.737, 7.554, 15.253], [8.206, 0.493, 6.111], [6.148, 6.028, 7.558], [10.292, 2.92, 11.441], [6.993, 0.261, 7.206], [0.629, 4.2, 11.942], [1.78, 6.743, 14.253], [1.627, 2.932, 8.155], [8.802, 3.104, 6.634], [10.044, 9.44, 9.695], [5.395, 8.51, 7.139], [6.852, 3.969, 9.06], [8.959, 3.287, 10.59], [4.204, 6.126, 10.326], [9.749, 0.4, 6.625], [2.838, 5.842, 6.28], [2.135, 2.553, 9.628], [8.128, 6.47, 10.651], [5.44, 7.581, 12.275], [6.639, 9.308, 7.874], [1.596, 1.596, 5.935], [0.348, 2.072, 14.217], [2.412, 4.269, 5.995], [3.497, 5.454, 19.439], [7.205, 1.47, 10.135], [9.667, 7.594, 5.631], [8.064, 9.692, 5.116], [2.902, 5.555, 9.496], [0.899, 9.18, 8.876], [7.376, 5.182, 8.126], [8.277, 6.156, 9.066], [9.166, 8.911, 13.8], [0.774, 2.177, 10.423], [4.518, 6.6, 22.073], [4.188, 8.349, 23.884], [3.04, 10.1, 23.458], [6.997, 4.85, 23.837], [0.433, 8.448, 20.235], [9.441, 8.353, 23.881], [7.04, 10.103, 21.878], [8.445, 2.0, 16.391], [0.376, 1.35, 22.351], [8.116, 8.446, 19.985], [5.632, 4.849, 22.359], [7.989, 7.978, 11.262], [3.042, 3.099, 23.455], [1.745, 4.855, 23.834], [9.721, 5.533, 16.331], [7.046, 6.594, 21.876], [6.062, 4.847, 20.152], [7.011, 10.293, 19.678], [4.516, 3.1, 22.065], [4.514, 10.102, 22.073], [9.767, 6.603, 22.068], [1.743, 1.35, 23.824], [9.44, 4.855, 23.884], [1.757, 10.031, 19.78], [1.775, 4.631, 17.631], [8.296, 6.6, 23.461], [5.631, 1.352, 22.362], [9.438, 1.346, 23.879], [8.294, 3.101, 23.466], [6.396, 0.503, 15.745], [1.79, 3.104, 21.871], [1.418, 3.153, 19.368], [6.413, 2.408, 16.503], [7.046, 3.1, 21.88], [0.788, 1.342, 20.117], [9.766, 3.104, 22.076], [10.111, 2.962, 18.033], [6.935, 6.312, 16.495], [9.76, 10.1, 22.063], [6.999, 8.35, 23.83], [3.753, 5.302, 17.453], [1.79, 10.097, 21.871], [1.795, 6.599, 21.871], [6.837, 6.76, 19.738], [9.562, 8.47, 18.601], [4.185, 1.354, 23.884], [4.261, 8.432, 18.422], [3.042, 6.599, 23.459], [3.331, 10.331, 18.459], [5.245, 3.018, 19.503], [1.876, 6.561, 19.71], [6.56, 1.86, 18.346], [0.752, 4.863, 20.22], [4.893, 9.732, 13.727], [0.381, 4.854, 22.357], [9.323, 9.274, 16.585], [1.747, 8.352, 23.828], [1.56, 1.532, 17.256], [2.966, 8.325, 19.96], [8.294, 10.099, 23.46], [6.996, 1.354, 23.839], [9.993, 0.95, 17.381], [5.614, 8.343, 20.144], [4.187, 4.846, 23.878], [0.38, 8.354, 22.353], [5.628, 8.351, 22.359], [6.939, 5.924, 14.319], [0.384, 6.932, 18.251], [6.878, 10.355, 12.372], [5.631, 1.166, 20.355], [7.428, 4.308, 16.564], [1.978, 9.899, 15.29], [1.094, 6.539, 12.82], [1.975, 2.286, 13.971], [2.868, 7.164, 17.586], [4.985, 3.675, 17.542], [3.102, 9.415, 13.909], [3.803, 2.411, 14.192], [2.791, 0.371, 16.726], [6.175, 9.502, 17.987], [5.53, 6.668, 18.006], [3.304, 2.682, 19.402], [10.302, 9.281, 15.102], [2.378, 10.139, 12.365], [8.205, 10.11, 10.521], [10.075, 1.975, 12.755], [8.792, 0.137, 18.821], [3.93, 1.51, 15.722], [4.329, 9.301, 16.378], [0.874, 6.034, 16.707], [4.951, 5.806, 15.708], [9.282, 3.707, 16.54], [8.094, 6.83, 18.089], [0.672, 9.815, 18.092], [10.32, 3.331, 15.065], [7.096, 8.236, 13.411]]}, "structure_after_r2SCAN": {"cell_angstrom": [10.5, 10.5, 29.0], "elements": "O Si Si O O Si Si O O Si O O O O O O Si Si O O O O O Si O O O O O Si O O Si Si Si O O O O O Si O Si O O Si O Si O O O O O O Si Si Si O Si O Si O O O O O Si Si Si O O O O O Hf O O O O O Hf O Hf O Hf O O O O Hf O O O O O Hf O Hf Hf O Hf O O Hf Hf O O O O Hf O O Hf O O Hf Hf O Hf Hf O Hf Hf O O O Hf O O O O Hf O Hf O O Hf Hf O O O O O O O O O O Ti Ti Ti O O O Ti O Ce O O O O Ti O Ti O O O Ce", "tags": "100010010110110111110011000011111010011100101100100110011100101100100111222212212121221211222221122221211212112212211212111111212112211222111111111111111111111111111111", "positions_angstrom": [[2.918, 1.26, 10.026], [0.858, 0.258, 6.503], [0.683, 7.931, 6.155], [0.767, 7.976, 7.785], [1.813, 5.703, 15.204], [5.648, 7.048, 6.409], [1.409, 3.101, 6.568], [6.652, 5.766, 11.105], [6.904, 7.275, 5.357], [2.881, 10.319, 10.829], [9.437, 6.062, 11.323], [8.52, 2.298, 8.03], [4.425, 1.675, 12.806], [4.5, 5.364, 12.666], [2.857, 6.079, 7.874], [2.875, 7.814, 13.947], [0.507, 5.8, 11.45], [5.135, 0.247, 12.39], [1.397, 6.081, 10.118], [2.133, 9.145, 9.978], [10.346, 3.455, 6.31], [1.143, 9.414, 5.621], [9.942, 1.024, 15.117], [5.432, 9.889, 16.085], [4.306, 6.373, 5.753], [8.108, 4.556, 6.809], [7.948, 8.412, 7.442], [8.141, 2.042, 5.557], [6.237, 8.528, 15.579], [7.872, 2.774, 9.456], [4.942, 3.726, 14.515], [2.905, 3.989, 9.925], [5.136, 5.33, 14.161], [8.178, 8.204, 5.821], [5.132, 6.286, 11.449], [1.36, 10.481, 8.025], [1.685, 6.778, 5.627], [4.484, 10.16, 11.04], [6.607, 9.408, 9.445], [0.388, 7.731, 14.984], [8.206, 0.493, 6.111], [6.148, 6.028, 7.558], [10.224, 3.01, 11.399], [6.993, 0.261, 7.206], [0.593, 4.261, 11.92], [1.56, 6.912, 14.167], [1.627, 2.932, 8.155], [8.802, 3.104, 6.634], [10.024, 9.435, 9.673], [5.395, 8.51, 7.139], [6.852, 3.969, 9.06], [8.958, 3.428, 10.496], [4.116, 6.247, 10.196], [9.749, 0.4, 6.625], [2.838, 5.842, 6.28], [2.093, 2.585, 9.643], [8.047, 6.5, 10.645], [5.335, 7.728, 12.129], [6.639, 9.308, 7.874], [1.596, 1.596, 5.935], [-0.038, 2.3, 14.2], [2.412, 4.269, 5.995], [2.809, 5.756, 19.143], [7.289, 1.497, 10.182], [9.667, 7.594, 5.631], [8.064, 9.692, 5.116], [2.821, 5.581, 9.464], [0.899, 9.18, 8.876], [7.376, 5.182, 8.126], [8.258, 6.171, 9.07], [8.979, 9.266, 13.509], [0.723, 2.215, 10.438], [3.75, 6.972, 21.803], [3.42, 8.721, 23.614], [2.271, 10.472, 23.188], [6.229, 5.222, 23.567], [-0.296, 8.865, 19.965], [8.673, 8.724, 23.611], [6.272, 10.475, 21.608], [7.925, 2.344, 16.17], [-0.392, 1.722, 22.081], [7.384, 8.843, 19.727], [4.864, 5.221, 22.089], [7.907, 8.001, 11.263], [2.274, 3.471, 23.185], [0.977, 5.227, 23.564], [9.069, 5.914, 16.064], [6.277, 6.966, 21.606], [5.334, 5.218, 19.92], [6.312, 10.668, 19.408], [3.748, 3.472, 21.795], [3.746, 10.474, 21.803], [8.999, 6.975, 21.798], [0.975, 1.722, 23.554], [8.672, 5.227, 23.614], [1.082, 10.366, 19.512], [1.079, 4.996, 17.458], [7.528, 6.972, 23.191], [4.862, 1.724, 22.092], [8.67, 1.718, 23.609], [7.526, 3.473, 23.196], [5.99, 0.781, 15.586], [1.022, 3.476, 21.601], [0.79, 3.52, 19.19], [5.876, 2.683, 16.356], [6.278, 3.472, 21.61], [0.042, 1.681, 19.782], [8.998, 3.476, 21.806], [9.469, 3.371, 17.867], [6.428, 6.577, 16.374], [8.992, 10.472, 21.793], [6.231, 8.722, 23.56], [3.117, 5.604, 17.106], [1.022, 10.469, 21.601], [1.026, 6.971, 21.601], [6.139, 7.11, 19.524], [8.874, 8.815, 18.362], [3.417, 1.726, 23.614], [3.611, 8.729, 18.145], [2.274, 6.971, 23.189], [2.702, 10.633, 18.17], [4.586, 3.374, 19.284], [1.223, 6.848, 19.466], [6.025, 2.193, 18.21], [0.026, 5.236, 19.98], [4.768, 9.797, 13.676], [-0.387, 5.226, 22.087], [8.82, 9.181, 16.243], [0.979, 8.724, 23.558], [1.026, 2.008, 17.116], [2.254, 8.651, 19.645], [7.526, 10.471, 23.19], [6.228, 1.726, 23.569], [9.419, 1.398, 17.276], [4.881, 8.69, 19.887], [3.419, 5.218, 23.608], [-0.388, 8.725, 22.083], [4.86, 8.723, 22.089], [6.582, 6.123, 14.212], [-0.215, 7.307, 18.0], [6.733, 10.482, 12.361], [4.867, 1.49, 20.087], [6.861, 4.574, 16.443], [1.518, 10.161, 15.158], [1.076, 6.643, 12.676], [1.605, 2.442, 13.982], [2.288, 7.484, 17.252], [4.359, 3.972, 17.326], [2.942, 9.563, 14.062], [3.453, 2.574, 14.047], [2.172, 0.81, 16.543], [5.487, 9.824, 17.738], [4.917, 6.982, 17.765], [2.65, 2.993, 19.206], [9.963, 9.525, 14.963], [2.336, 10.235, 12.398], [8.224, 10.126, 10.61], [9.826, 2.106, 12.69], [8.106, 0.384, 18.436], [3.567, 1.8, 15.645], [3.809, 9.59, 16.0], [0.248, 6.386, 16.504], [4.497, 6.042, 15.48], [8.72, 4.065, 16.318], [7.515, 7.073, 17.995], [0.036, 10.194, 17.789], [9.888, 3.617, 14.927], [6.907, 8.382, 13.359]]}, "run_times": ["melt and quench of 2 cells with the learned potential PET-MAD, 64 runs (168 atoms): 2,931 to 5,860 s each on 4 vCPUs (AMD EPYC).", "r²SCAN relaxation, 128 runs (168 atoms): 215 to 11,271 s each on 16 vCPUs (AMD EPYC, Intel Xeon).", "HSE06 single point, 4 runs (168 atoms): 455 to 694 s each on 16 vCPUs (AMD EPYC)."]}